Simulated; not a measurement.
{"title": "Cl* + H* → HCl(g), at the two atoms of one dimer (Si–Cl and Si–H) on Si(001)-2×1, calculated in a cell of four dimers", "sort": "recombinative desorption", "process": "epitaxy on Si from the vapour, or its doping, pretreatment or contamination", "equation": "Cl* + H* → HCl(g)", "surface": "Si(001)-2×1, calculated in a cell of four dimers: rows of dimers, four to a cell. It is clean but for the reacting site. The site is the two atoms of one dimer (Si and Si), of which the first bears Cl and the second H. In the equation, * marks a group on the surface.", "series": [{"series": "recombinative desorption, as the face changes (reaction: Cl* + H* → HCl(g); crystal: Si; cover of the other sites: none)", "what_changes": "the face", "here": "(001)-2×1 in a cell of four dimers, at the two atoms of one dimer (Si–Cl and Si–H)"}, {"series": "recombinative desorption, as the reaction changes (crystal: Si; face: (001)-2×1 in a cell of four dimers; cover of the other sites: none; site: the two atoms of one dimer)", "what_changes": "the reaction", "here": "Cl* + H* → HCl(g), at the two atoms of one dimer (Si–Cl and Si–H)"}, {"series": "recombinative desorption, as the cover of the other sites changes (reaction: Cl* + H* → HCl(g); crystal: Si; face: (001)-2×1 in a cell of four dimers; at the two atoms of one dimer (Si–Cl and Si–H))", "what_changes": "the cover of the other sites", "here": "none"}, {"series": "recombinative desorption, as the site changes (reaction: Cl* + H* → HCl(g); crystal: Si; face: (001)-2×1 in a cell of four dimers; cover of the other sites: none)", "what_changes": "the site", "here": "at the two atoms of one dimer (Si–Cl and Si–H)"}], "method": {"slab": "The slab has 7 atomic layers, and was built at the bulk's r²SCAN+rVV10 lattice constants. Its lowest two layers are held, as is the underside's ending of H. The top's reconstruction and cover were chosen, and weren't tested against others. For this record DFT relaxed all but the 32 held atoms of the slab's 74 (Si₅₆H₁₇Cl), in a periodic cell of 10.87 by 10.87 Å at 90° (1.18 nm²) that is 25 Å high.", "dft": "Plane-wave PAW DFT in our DFT code, with a cutoff of 510 eV (around which the plane waves fade out), a 2×2 mesh of k-points shifted from Γ by 0.5 and 0.5 of a step, Gaussian smearing of 0.02 eV and a dipole correction. Each gas is one molecule in a box, at the same cutoff. Structures were converged on r²SCAN+rVV10's own forces, to 0.03 eV/Å unless a doubt says otherwise, by our optimiser, in which a learned potential only chooses the next point. Each energy is then a single point with a search for lower electronic states, magnetic ones included. The values in HSE06-D3(BJ), rev-vdW-DF2 and RPBE are such single points on r²SCAN+rVV10's structures, and not those methods' own minima or saddles. RPBE has no dispersion term, so can put a state that dispersion binds, as it does a large adsorbed molecule, far too high.", "search": "Paths were searched with the potential PET-MAD (PET-MAD-S 1.6, learned from r²SCAN without spin), with D3(BJ) added. From 3 choices of reacting atoms it relaxed 80 poses with the bonds half made, tried to climb from 3 of them to saddles, and drove the bonds from 10 other starts, and found 10 paths, repeats included. One of the lowest paths was then tried in DFT. A lower path, or another reaction altogether, may exist.", "zero_point_terms": "They are harmonic, from the vibrations of 8 atoms at and around the reacting bonds, with all the others held. Each is for r²SCAN+rVV10's own states, and needn't suit a method whose value is between others."}, "known_errors": ["This sort of step missed our check against measurements. Against 6 measured barriers to the desorption of H₂ from Si, Ge and diamond, and of HCl and HBr from Ge, with zero-point terms added and the lowest of our mechanisms for each, r²SCAN+rVV10 was off by 0.33 eV on average (15% of their mean size), and too high in 4. On the same structures the error was 0.34 eV (15%) in HSE06-D3(BJ), 0.43 eV (19%) in rev-vdW-DF2, 0.49 eV (21%) in RPBE. Of 8 differences over 0.3 eV between those cases, r²SCAN+rVV10 had the right sign in 8, and was off by 0.63 eV (39%) on average. Most of the references rest on desorption peaks with an assumed prefactor, and are uncertain by about 15%. The largest misses, on diamond, are each for one mechanism. ", "In 94 random steps of this kind, a second search with two to four times the tries found a path more than 0.1 eV lower, or one with no barrier, in 6, where barriers averaged 1.0 eV. Six slower ones hadn't ended, and neither search can find a mechanism that wasn't among its routes.", "On our structures, mostly of non-metals, VASP's single points repeated 133 of r²SCAN+rVV10's barriers to 0.008 eV on average (1% of their mean size), and 159 reaction energies to 0.012 eV (1%). A finer k-mesh moved such values by under 0.01 eV on average (under 1%), and by 0.17 eV at most.", "Energies are electronic ones, extrapolated to no smearing, with no zero-point, thermal or entropy terms and no spin–orbit coupling. They hold for this slab and coverage, and the slab's size wasn't varied for this case."], "reacting_bonds": {"site_and_mechanism": "the two groups join and leave", "bonds_to_form": ["Cl74–H73"], "bonds_to_break": ["Si8–H73"], "pairs_that_the_search_drew_together": ["Si8–Cl74"], "bonds_free_to_break_or_stay": ["Si6–Cl74"]}, "outcome": "No saddle was found. The atoms were dragged into the product's bonding, and fell out of it when they were let go. So as far as it was followed, the step needs only the rise to the products apart. The rest of the way to the gas wasn't calculated.", "values": [{"quantity": "rise with no saddle", "definition": "The energy of the products apart less that of the surface before the step. r²SCAN+rVV10 found no saddle on the way. The other methods didn't test for one.", "eV": {"r²SCAN+rVV10": 2.93, "HSE06-D3(BJ)": 2.85, "rev-vdW-DF2": 2.66, "RPBE": 2.32}, "agreement": "The slab's 3 methods with dispersion span 0.27 eV, or 9% of r²SCAN+rVV10's value.", "zero_point_term_to_add_eV": {"r²SCAN+rVV10": -0.08}}, {"quantity": "reaction energy", "definition": "The energy of the products apart less that of the surface before the step. It's negative where the step releases energy. The surface after is the lowest of 3 relaxed forms.", "eV": {"r²SCAN+rVV10": 2.93, "HSE06-D3(BJ)": 2.85, "rev-vdW-DF2": 2.66, "RPBE": 2.32}, "agreement": "The slab's 3 methods with dispersion agree on the sign, and span 0.27 eV, or 9% of r²SCAN+rVV10's value. RPBE, without dispersion, has the same sign as r²SCAN+rVV10.", "zero_point_term_to_add_eV": {"r²SCAN+rVV10": -0.08}}], "notes": ["HSE06-D3(BJ)'s values are less sure, since the program warned of the surface before the step and the surface after the step (dispersion reference change)."], "states": {"about": "All of these are r²SCAN+rVV10's, unless a key names another method. An atom's number is its place in the cell, and a bonded neighbour is any atom within about 1.3 times the sum of the covalent radii, which at a saddle can be a mere contact. Energies count from the surface before the step, with any arriving gas far away. Stiff vibrations are the harmonic ones above 1300 cm⁻¹, of the atoms around the reacting bonds alone. Bader's charges are left out where their basins were doubtful, and on a slab with covalent bonds between like atoms, where their signs can mislead. Löwdin's are on another scale, and are too positive by the electrons that their orbitals miss, as their mean shows. A slab's gap and edges are those of the whole thin slab at its k-points, surface states and underside included, so they aren't the material's own. Those points omit Γ, so they can overstate even the slab's gap, and serve only to compare states. Where a molecule has no bound empty level, its LUMO is a state of its box. The dipole is the whole cell's, and is positive where its positive end is on top.", "in_order": [{"state": "the surface before the step", "is": "a minimum", "energy_eV": 0.0, "lengths_Å": {"Cl74–H73": 3.72, "Si8–H73": 1.49, "Si8–Cl74": 3.67, "Si6–Cl74": 2.08}, "stiff_vibrations_per_cm": [2176], "bonded_neighbours_Å": {"Si6": "Cl74 2.08, Si13 2.36, Si12 2.36, Si8 2.41", "Si8": "H73 1.49, Si16 2.36, Si14 2.36, Si6 2.41", "H73": "Si8 1.49", "Cl74": "Si6 2.08"}, "loewdin_charges_e": {"Si6": 0.37, "Si8": 0.17, "H73": -0.03, "Cl74": -0.23, "mean of all atoms": 0.04}, "gap_eV": {"r²SCAN+rVV10": 0.61, "HSE06-D3(BJ)": 0.97}, "band_edges_from_the_vacuum_eV": {"r²SCAN+rVV10": {"highest_filled": -5.44, "lowest_empty": -4.83}, "HSE06-D3(BJ)": {"highest_filled": -5.62, "lowest_empty": -4.65}}, "dipole_e_Å": -0.21}, {"state": "the path's start", "is": "a minimum", "energy_eV": 0.0, "lengths_Å": {"Cl74–H73": 3.73, "Si8–H73": 1.49, "Si8–Cl74": 3.68, "Si6–Cl74": 2.08}}, {"state": "the path's end", "is": "no minimum, but the point to which the atoms were dragged", "energy_eV": 2.79, "lengths_Å": {"Cl74–H73": 1.28, "Si8–H73": 3.41, "Si8–Cl74": 4.26, "Si6–Cl74": 4.2}}, {"state": "the surface after the step", "is": "a minimum", "bonded_neighbours_Å": {"Si6": "Si13 2.33, Si12 2.33, Si8 2.34", "Si8": "Si6 2.34, Si14 2.38, Si16 2.38"}, "loewdin_charges_e": {"Si6": 0.24, "Si8": -0.12, "mean of all atoms": 0.04}, "gap_eV": {"r²SCAN+rVV10": 0.45, "HSE06-D3(BJ)": 0.8}, "band_edges_from_the_vacuum_eV": {"r²SCAN+rVV10": {"highest_filled": -5.34, "lowest_empty": -4.9}, "HSE06-D3(BJ)": {"highest_filled": -5.5, "lowest_empty": -4.7}}, "dipole_e_Å": -0.16}, {"state": "the leaving gas", "is": "a molecule of HCl", "lengths_Å": {"Cl74–H73": 1.28}, "stiff_vibrations_per_cm": [2973], "bonded_neighbours_Å": {"H73": "Cl74 1.28", "Cl74": "H73 1.28"}, "loewdin_charges_e": {"H73": 0.28, "Cl74": -0.19, "mean of all atoms": 0.05}, "homo_lumo_gap_eV": {"r²SCAN+rVV10": 7.77, "HSE06-D3(BJ)": 8.29}}]}, "structures": {"about": "Positions in Å of the reacting groups and the atoms that hold them, with the vacuum along +z. The slab is periodic in its plane, so two bonded atoms may be printed a cell apart. The minima and saddles are r²SCAN+rVV10's.", "the path's start": "Si6 5.90 5.90 14.95; Si8 7.60 7.60 15.00; Si12 6.92 4.11 13.79; Si13 4.11 6.92 13.79; Si14 9.41 6.75 13.76; Si16 6.75 9.41 13.76; H73 7.98 7.98 16.39; Cl74 5.37 5.37 16.88", "the surface after the step": "Si6 6.13 6.13 14.54; Si8 7.70 7.70 15.26; Si12 6.95 4.08 13.80; Si13 4.08 6.94 13.80; Si14 9.36 6.80 13.80; Si16 6.79 9.36 13.80"}, "run_times": ["relaxations with the learned potential PET-MAD and D3(BJ) (74 atoms): 35 s on 8 vCPUs (AMD EPYC).", "r²SCAN+rVV10 relaxation in our DFT code, with the learned potential PET-MAD choosing the steps, 7 runs (72 to 74 atoms): 40 to 63 s each on 16 vCPUs (AMD EPYC).", "r²SCAN+rVV10 single point in our DFT code, with a search for lower electronic states, 10 runs (72 to 74 atoms): 57 to 159 s each on 16 vCPUs (AMD EPYC).", "search for the step's paths with the learned potential PET-MAD and D3(BJ) (74 atoms): 784 s on 16 vCPUs (AMD EPYC).", "r²SCAN+rVV10 search for saddles and their ends in our DFT code, with the learned potential PET-MAD choosing the steps (74 atoms): 1,983 s on 16 vCPUs (AMD EPYC).", "r²SCAN+rVV10 relaxation of a molecule in our DFT code, with the learned potential PET-MAD choosing the steps (2 atoms): 42 s on 8 vCPUs (Intel Xeon).", "r²SCAN+rVV10 single point of a molecule in our DFT code, with a search for lower electronic states (2 atoms): 57 s on 8 vCPUs (Intel Xeon).", "rev-vdW-DF2 single point of a molecule in our DFT code, with a search for lower electronic states (2 atoms): 21 s on 8 vCPUs (AMD EPYC).", "RPBE single point of a molecule in our DFT code, with a search for lower electronic states (2 atoms): 9 s on 8 vCPUs (AMD EPYC).", "HSE06-D3(BJ) single point of a molecule in our DFT code, with a search for lower electronic states (2 atoms): 27 s on 8 vCPUs (Intel Xeon).", "rev-vdW-DF2 single point in our DFT code, with a search for lower electronic states, 2 runs (72 to 74 atoms): 60 to 79 s each on 16 vCPUs (AMD EPYC).", "RPBE single point in our DFT code, with a search for lower electronic states, 2 runs (72 to 74 atoms): 40 to 44 s each on 16 vCPUs (AMD EPYC).", "HSE06-D3(BJ) single point in our DFT code, with a search for lower electronic states, 2 runs (72 to 74 atoms): 17 to 24 s each on one H200.", "r²SCAN+rVV10 force constants by finite differences in our DFT code, 2 runs (72 to 74 atoms): 273 to 477 s each on 16 vCPUs (AMD EPYC, Intel Xeon).", "r²SCAN+rVV10 force constants by finite differences in our DFT code (2 atoms): 46 s on 8 vCPUs (AMD EPYC)."]}